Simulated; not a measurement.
{"formula": "TiO2", "space_group": "Pnma", "property": "orbital make-up of the electronic states", "method": {"name": "r²SCAN, with Löwdin's projections of the states", "program": "our DFT code", "known_error": "In our tests on 61 crystals, our DFT code and VASP agreed within 0.05 eV on a centre and 1 point on a share nine times in ten, but another choice of orbitals often changes a share by 10 to 60% of itself, and typically moves a centre by 0.1 eV, or by 0.3 for an early metal's d and 0.7 for a metal's p."}, "notes": ["Our DFT code projects the states on free atoms' orbitals, made orthogonal by Löwdin's method, and our own script averages over energy, so counts and shares are approximate.", "A shell's centre is the mean energy of the middle 80% of its filled states, over all its element's atoms, and its marks are the means around their 10% and 90% points. Its count includes its share of the bonds, so a formally empty shell has one too.", "What a shell has below the lowest energy that is counted, as in the 2s bands of N, O and F, is left out, so its count can be short.", "Energies are from the valence-band top, and states are counted down to −12 eV. A shell may have gaps between its marks, so its centre is a mean and needn't be a level. Weight in a distant band can pull a mark far out, and the centre too.", "The shares of the highest filled and the lowest empty state are means over any states that are degenerate with them. Those within 0.3 eV can differ, since a flatter band nearby can outweigh that state.", "The rest of the states lies in shells that aren't named, such as most elements' outer s, or in no orbital, as between the atoms. Most metals' empty p shells aren't projected on, so their neighbours' counts and shares take in part of that weight.", "The remaining notes are on the crystal's structure and ground state.", "A crystal with this formula and space group has been made, but this one began from another, predicted structure, and needn't have the same arrangement of atoms.", "In a wide-gap oxide of Ti, V, Nb, Ta, Mo or W, the gap in r²SCAN is typically 0 to 15% below the measured edge of absorption, by our tests."], "caution": "The crystal's structure or ground state is in some doubt; see the notes after the results.", "values": {"filled_shells": {"Ti 3d": {"electrons_per_atom": 2.0, "centre_eV": -2.73, "lower_mark_eV": -3.8, "upper_mark_eV": -1.2}, "O 2p": {"electrons_per_atom": 4.9, "centre_eV": -1.96, "lower_mark_eV": -3.6, "upper_mark_eV": -0.4}}, "shares_within_0.3_eV_of_the_valence_band_top_percent": {"O 2p": 96, "Ti 3d": 3, "the rest": 1}, "shares_within_0.3_eV_of_the_conduction_band_bottom_percent": {"Ti 3d": 95, "O 2p": 4, "the rest": 1}, "shares_of_the_highest_filled_state_percent": {"O 2p": 98, "Ti 3d": 1, "the rest": 1}, "shares_of_the_lowest_empty_state_percent": {"Ti 3d": 99}}, "structure": {"cell": {"a": 5.843, "b": 3.721, "c": 9.038}, "sites": [["Ti", "4c", 0.008, 0.25, 0.1356], ["O", "4c", 0.2775, 0.25, 0.2247], ["O", "4c", 0.5355, 0.25, 0.5831]], "relaxed_in": "r²SCAN", "starting_structure": "a calculated one from the Materials Project"}, "ground_state": {"method": "r²SCAN", "program": "our DFT code", "energy_above_hull_meV_per_atom": 67, "magnetic_order": "none"}, "notes_on_the_results": {"notes": ["The remaining notes are on the crystal's structure and ground state.", "The crystal's relaxation moved far from the starting structure.", "The crystal lies 67 meV per atom above another structure of this formula, a measured one (COD 7206075) in space group I4_1/amd."]}, "run_times": {"this_property": ["Our DFT code, r²SCAN single point with density of states (12 atoms, 105 k-points, 900-point k-mesh for the density of states): 18 s on 16 vCPUs (Intel Xeon)."]}}